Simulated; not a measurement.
{"formula": "FeRh4In3", "space_group": "P4/mmm", "property": "magnetic ground state among collinear orders", "method": {"name": "r²SCAN", "program": "dft", "known_error": "On metals of V to Ni other than oxides and halides in our tests, it told rightly whether a magnet has a net moment or is an antiferromagnet in 82 of 96, made strong magnets' net moments 14% too large on average, and gave moments to 13 of 22 that have no magnetic order. Its competing phases and elements may have used any of our builds. Put on one zero, their energies agreed within 0.13 meV per atom in nine of ten, but about one magnetic run in fifty ended in another state."}, "notes": ["The moments are spins alone, and a site's is that within a sphere whose radius is about 0.4 of its atom's shortest bond.", "A label such as Rh1 counts that element's sites, in the structure's order.", "r²SCAN puts the magnetic metals Cr, Fe and Co too low in energy beside many of their compounds, so one that has been made can seem unstable, most of all where that element is among its competing phases.", "Plain r²SCAN's moments in the antiferromagnetic metals that we tested were about right where the measured ones are large, but 1 to 2 μB too high where those are about 2 μB or less. Plain r²SCAN also gives moments, small or large, to many metals that have no magnetic order."], "caution": "Some of these results are doubtful; see the notes after them.", "structure": {"cell": {"a": 3.097, "c": 13.084}, "sites": [["Fe", "1a", 0, 0, 0], ["Rh", "2h", 0.5, 0.5, 0.1086], ["Rh", "2h", 0.5, 0.5, 0.3694], ["In", "1b", 0, 0, 0.5], ["In", "2g", 0, 0, 0.2405]], "relaxed_in": "r²SCAN", "starting_structure": "a calculated one from the Alexandria database"}, "values": {"magnetic_order": "antiferromagnetic", "kind_of_order_is_decided_in_this_method": false, "net_moment_μB_per_formula_unit": 0.0, "site_moments_μB": {"Fe": [3.47, -3.47], "Rh1": [0.61, -0.61], "Rh2": [0.03, -0.03]}, "list_of_orders": [{"order": "the ground state's order (spins opposed in none of the Fe–Fe pairs at 3.10 Å and all at 13.05 Å)", "energy_meV_per_magnetic_atom": -3.2}, {"order": "parallel spins", "energy_meV_per_magnetic_atom": 0}, {"order": "spins opposed in none of the Fe–Fe pairs at 3.10 Å and half at 13.05 Å", "energy_meV_per_magnetic_atom": 1.6}, {"order": "spins opposed in 1/4 of the Fe–Fe pairs at 3.10 Å and none at 13.05 Å", "energy_meV_per_magnetic_atom": 110}, {"order": "spins opposed in all of the Fe–Fe pairs at 3.10 Å and all at 13.05 Å", "energy_meV_per_magnetic_atom": 172}]}, "ground_state": {"method": "r²SCAN", "program": "dft", "energy_above_hull_meV_per_atom": 7}, "notes_on_the_results": {"notes": ["By their coarse meshes of k-points, the list's energies can be several meV off.", "The magnetic order is undecided, since the lowest states are too close to rank with confidence. One of them has a net moment of 4.5 μB per formula unit, and the values are for another. Spins are parallel out to 12.77 Å, and opposed in all of the Fe–Fe pairs at 13.08 Å and in none at 13.14 Å. The spins form alternating (001) layers, 13.1 Å apart.", "This is the lowest state found from 11 collinear starts. The list's distances and energies, per Fe, are from rougher runs with fewer k-points, on the structure relaxed from parallel spins. With the two compared states relaxed and with the full k-points, this state lies 3.1 meV per Fe below parallel spins. The list leaves out further states, from +149 up."]}}